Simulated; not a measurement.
{"formula": "BaRuGa2Al", "space_group": "P4/mmm", "property": "electric field gradients and quadrupole couplings", "method": {"name": "r²SCAN", "program": "dft", "known_error": "In our tests on 74 crystals, 83 quadrupole couplings of various elements lay typically 10% from the measured ones, and within 25% four times in five, though small ones can be far off."}, "notes": ["The gradients are for atoms at rest. Vzz is the tensor's principal value of largest size. A coupling is the size of eQVzz/h, for the isotope's tabulated quadrupole moment Q (Stone, IAEA, INDC(NDS)-0833, 2021)."], "caution": "Some of these results are doubtful; see the notes after them.", "values": {"sites": {"Ba": {"Vzz_1e21_V_per_m2": 0.58, "asymmetry": 0.0, "isotope": "137Ba", "quadrupole_coupling_size_MHz": 3.32, "highest_NQR_line_MHz": 1.66}, "Ru": {"Vzz_1e21_V_per_m2": 0.41, "asymmetry": 0.0, "isotope": "101Ru", "quadrupole_coupling_size_MHz": 4.58, "highest_NQR_line_MHz": 1.38}, "Ga": {"Vzz_1e21_V_per_m2": -19.9, "asymmetry": 0.1, "isotope": "69Ga", "quadrupole_coupling_size_MHz": 82.2, "highest_NQR_line_MHz": 41.2}, "Al": {"Vzz_1e21_V_per_m2": -6.93, "asymmetry": 0.0, "Vzz_axis": "along c (towards a neighbouring Ru)", "isotope": "27Al", "quadrupole_coupling_size_MHz": 24.6, "highest_NQR_line_MHz": 7.37}}}, "structure": {"cell": {"a": 4.848, "c": 4.793}, "sites": [["Ba", "1a", 0, 0, 0], ["Ru", "1d", 0.5, 0.5, 0.5], ["Ga", "2e", 0, 0.5, 0.5], ["Al", "1c", 0.5, 0.5, 0]], "relaxed_in": "r²SCAN", "starting_structure": "a calculated one from the Alexandria database"}, "ground_state": {"method": "r²SCAN", "program": "dft", "energy_above_hull_meV_per_atom": 124, "magnetic_order": "none"}, "notes_on_the_results": {"notes": ["By Löwdin's projections, Al's p orbital along the axis of Vzz holds 0.79 electrons, and the two across it 0.51 each on average. These counts move charge from anions to cations, so they compare only between sites with like neighbours, and to about 0.03 electron. In our tests such counts followed large changes of a gradient, but not always those of about 10%.", "At Ba, Ru and Ga, a coarser mesh of k-points may change the gradient by up to a quarter, or by 0.04 × 10²¹ V/m² where it is small."]}, "run_times": {"this_property": ["r²SCAN single point with electric field gradients, 2 runs (5 atoms): 11 s (1,694 k-points) and 19 s (3,528 k-points) on 4 vCPUs (AMD EPYC).", "r²SCAN single point (5 atoms, 768 k-points): 7 s on 4 vCPUs (AMD EPYC).", "Together these used 2.5 vCPU-minutes."]}}